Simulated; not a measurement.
{"formula": "MnFe14Ir", "space_group": "Cmmm", "property": "Bader charges", "method": {"name": "r²SCAN, with Bader's analysis of the density", "program": "our DFT code", "known_error": "In our tests on over 100 crystals, our DFT code's and VASP's mean charges of an element differed by 0.01 e in the median, and by about 0.3 e at most, in perchlorates, where our DFT code's match a calculation with all the electrons."}, "notes": ["Sites are numbered by element in the order of the structure's list, and are given only where an element's atoms differ by 0.05 e or more.", "A Bader charge is not an oxidation state: in a salt it's usually smaller, and in an alloy it also counts how the atoms share the space.", "Our own script averages the atoms' charges, and gives any maximum of the density on a bond between two like atoms of a non-metal or metalloid to those atoms.", "Electrons between the atoms, as in an electride, count as an atom's unless the density has a maximum there.", "The values leave out spin–orbit coupling.", "The remaining notes are on the crystal's structure and ground state.", "r²SCAN puts the magnetic metals Cr, Fe and Co too low in energy beside many of their compounds, so one that has been made can seem unstable, most of all where that element is among its competing phases.", "The magnetic orders were compared without spin–orbit coupling, which is strong on Ir, and can change which is lowest.", "r²SCAN can give a metal moments that are too large, or that the real one lacks, and can choose the wrong order."], "values": {"mean_charges_e": {"Mn": 0.38, "Fe": 0.07, "Ir": -1.33}, "charges_of_unlike_sites_e": {"Fe1": -0.04, "Fe2": -0.03, "Fe3": 0.17, "Fe4": 0.04, "Fe5": 0.05, "Fe6": 0.1}, "mean_basin_volumes_Å3": {"Mn": 11.3, "Fe": 11.8, "Ir": 19.0}}, "structure": {"cell": {"a": 5.808, "b": 8.228, "c": 8.164}, "sites": [["Mn", "2a", 0, 0, 0], ["Fe", "2c", 0.5, 0, 0.5], ["Fe", "2d", 0, 0, 0.5], ["Fe", "4e", 0.25, 0.25, 0], ["Fe", "4f", 0.25, 0.25, 0.5], ["Fe", "8n", 0, 0.2463, 0.2501], ["Fe", "8o", 0.2507, 0, 0.2586], ["Ir", "2b", 0.5, 0, 0]], "relaxed_in": "r²SCAN", "starting_structure": "a calculated one from the Alexandria database"}, "ground_state": {"method": "r²SCAN", "program": "our DFT code", "energy_above_hull_meV_per_atom": 40, "magnetic_order": "ferromagnetic"}, "run_times": {"this_property": ["Our DFT code, r²SCAN single point with Bader charges (16 atoms, 1,024 k-points, spin-polarised): 5.2 min on 16 vCPUs (Intel Xeon)."]}}